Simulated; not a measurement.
{"formula": "Na2AgRhF8", "space_group": "Cmmm", "property": "orbital make-up of the electronic states", "method": {"name": "r²SCAN, with Löwdin's projections of the states", "program": "our DFT code", "known_error": "In our tests on 61 crystals, our DFT code and VASP agreed within 0.05 eV on a centre and 1 point on a share nine times in ten, but another choice of orbitals often changes a share by 10 to 60% of itself, and typically moves a centre by 0.1 eV, or by 0.3 for an early metal's d and 0.7 for a metal's p."}, "notes": ["Our DFT code projects the states on free atoms' orbitals, made orthogonal by Löwdin's method, and our own script averages over energy, so counts and shares are approximate.", "A shell's centre is the mean energy of the middle 80% of its filled states, over all its element's atoms, and its marks are the means around their 10% and 90% points. Its count includes its share of the bonds, so a formally empty shell has one too.", "What a shell has below the lowest energy that is counted, as in the 2s bands of N, O and F, is left out, so its count can be short.", "Energies are from the valence-band top, and states are counted down to −12 eV. A shell may have gaps between its marks, so its centre is a mean and needn't be a level. Weight in a distant band can pull a mark far out, and the centre too.", "The shares of the highest filled and the lowest empty state are means over any states that are degenerate with them. Those within 0.3 eV can differ, since a flatter band nearby can outweigh that state.", "The rest of the states lies in shells that aren't named, such as most elements' outer s, or in no orbital, as between the atoms. Most metals' empty p shells aren't projected on, so their neighbours' counts and shares take in part of that weight.", "The remaining notes are on the crystal's structure and ground state.", "r²SCAN can choose the wrong magnetic order, or give one to a crystal that really has none."], "caution": "The crystal's structure or ground state is in some doubt; see the notes after the results.", "values": {"filled_shells": {"Ag 4d": {"electrons_per_atom": 9.3, "centre_eV": -2.39, "lower_mark_eV": -4.6, "upper_mark_eV": -0.9}, "Rh 4d": {"electrons_per_atom": 6.6, "centre_eV": -3.62, "lower_mark_eV": -6.6, "upper_mark_eV": -0.4}, "F 2p": {"electrons_per_atom": 5.6, "centre_eV": -3.58, "lower_mark_eV": -5.8, "upper_mark_eV": -1.5}}, "shares_within_0.3_eV_of_the_valence_band_top_percent": {"F 2p": 44, "Rh 4d": 32, "Ag 4d": 21, "the rest": 3}, "shares_within_0.3_eV_of_the_conduction_band_bottom_percent": {"Rh 4d": 67, "F 2p": 32, "the rest": 1}, "shares_of_the_highest_filled_state_percent": {"F 2p": 49, "Ag 4d": 33, "Rh 4d": 15, "the rest": 3}, "shares_of_the_lowest_empty_state_percent": {"Rh 4d": 68, "F 2p": 31, "the rest": 2}}, "structure": {"cell": {"a": 6.82, "b": 7.12, "c": 6.929}, "sites": [["Na", "4k", 0, 0, 0.2483], ["Ag", "2b", 0.5, 0, 0], ["Rh", "2c", 0.5, 0, 0.5], ["F", "4g", 0.2058, 0, 0], ["F", "4h", 0.2221, 0, 0.5], ["F", "8n", 0, 0.3188, 0.2935]], "relaxed_in": "r²SCAN", "starting_structure": "a calculated one from the Alexandria database"}, "ground_state": {"method": "r²SCAN", "program": "our DFT code", "energy_above_hull_meV_per_atom": 19, "magnetic_order": "antiferromagnetic"}, "notes_on_the_results": {"notes": ["The remaining notes are on the crystal's structure and ground state.", "Without a U, the gap in r²SCAN of a compound with moments on an open d shell can be several times too narrow.", "The ground state leaves out spin–orbit coupling, which is strong on Rh, and can change or remove the moments, and with them the order and any gap."]}, "run_times": {"this_property": ["Our DFT code, r²SCAN single point with density of states (24 atoms, 90 k-points, 528-point k-mesh for the density of states, spin-polarised): 88 s on 16 vCPUs (Intel Xeon)."]}}